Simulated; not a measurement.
{"formula": "Cs3VOF5", "space_group": "I4mm", "property": "effective masses", "method": {"name": "r²SCAN+U without spin–orbit coupling or phonons, as the bare bands' conductivity masses, averaged over each edge's carriers at 300 K", "program": "The DFT code and BoltzTraP2 26.3.1"}, "notes": ["A carrier's mass is the harmonic mean over directions.", "The distance to the next band is the least at one k-point, among the states within 0.1 eV of the edge.", "A density-of-states mass is that of one band with both spins which would hold as many carriers.", "The moments are held in their order, which a real crystal may have lost at 300 K. Another order, even of nearly the same energy, can halve or double a heavy mass.", "Values are capped at 50 mₑ. A heavier mass is only rough, and the interpolation's noise can make it far too light.", "These masses can depend strongly on the U, and with the same U two codes differed by a quarter in one of our tests. Real carriers in such a crystal may hop as small polarons, which are left out.", "Coordinates of k are in the reciprocal axes of the conventional cell.", "The remaining notes are on the crystal's structure and ground state.", "In our tests on five chlorides and bromides, the gap in r²SCAN with a U was up to 1.5 eV too narrow. We have tested no fluoride, whose gap may be several eV too narrow.", "r²SCAN+U can choose the wrong magnetic order, or give one to a crystal that really has none.", "A U can give moments to a compound with one d electron that really has none, as it does the metal SrVO₃, and VO₂, whose ions really pair."], "caution": "Some of these results are doubtful; see the notes after them.", "values": {"electron_mass_mₑ": 7.1, "electron_masses_by_direction_mₑ": {"in the ab plane": 7.8, "along c": 6.0}, "electron_density_of_states_mass_mₑ": 5.1, "effective_density_of_conduction_states_at_300_K_per_cm3": 2.9e+20, "conduction_bottom_at": "zone-boundary point k = (0.5, 0.5, 0)", "distance_to_the_next_conduction_band_of_its_spin_eV": 0.0, "distance_to_the_conduction_bottom_of_the_other_spin_eV": 0.75, "hole_mass_mₑ": "over 50", "hole_masses_by_direction_mₑ": {"in the ab plane": 43, "along c": "over 50"}, "hole_density_of_states_mass_mₑ": 20, "effective_density_of_valence_states_at_300_K_per_cm3": 2.2e+21, "valence_top_at": "zone-boundary point k = (0.5, 0.5, 0.5)", "distance_to_the_next_valence_band_of_its_spin_eV": 2.32, "distance_to_the_valence_top_of_the_other_spin_eV": 2.44}, "structure": {"cell": {"a": 6.681, "c": 9.385}, "sites": [["Cs", "2a", 0, 0, 0], ["Cs", "4b", 0, 0.5, 0.2464], ["V", "2a", 0, 0, 0.4895], ["O", "2a", 0, 0, 0.3141], ["F", "2a", 0, 0, 0.7049], ["F", "8c", 0.204, 0.204, 0.5135]], "relaxed_in": "r²SCAN+U (U = 1 eV on V)", "starting_structure": "a calculated one from the Open Quantum Materials Database"}, "ground_state": {"method": "r²SCAN+U", "program": "dft", "energy_above_hull_meV_per_atom": 0, "magnetic_order": "ferromagnetic", "kind_of_order_is_decided_in_this_method": false}, "notes_on_the_results": {"notes": ["The valence band comes within 0.02 eV of its top at the zone-boundary point k = (0.5, 0.5, 0) too.", "Holes, whose edge lies at the zone-boundary point k = (0.5, 0.5, 0.5): 43.3 mₑ in the ab plane and 240 along c, with a harmonic mean of 60. Their band comes within 0.02 eV of that edge at the zone-boundary point k = (0.5, 0.5, 0), where the gap counts as direct. Their density-of-states mass, that of one band with both spins which would hold as many carriers as all their valleys do, is 19.8 mₑ. At the edge's own wavevector, the next band of its spin lies 2.48 eV lower. Among the states within 0.1 eV of the edge, that vertical distance falls to about 2.32 eV. The other spin's edge lies about 2.44 eV lower.", "The gap of these bands, 2.31 eV, is well under HSE06's, 4.13, but HSE06 can overstate the gaps of such compounds, so either may be the nearer.", "The remaining notes are on the crystal's structure and ground state.", "The magnetic order is undecided, since the lowest states are too close to rank with confidence.", "The gap depends on the order: in r²SCAN+U and on the same k-points, another state, with opposed spins and no net moment, has a gap that is 0.08 eV wider."], "on_the_method": {"known_error": "We have no test on magnets or on bands as narrow as its electrons' and holes', whose masses depend strongly on the functional and the U, and whose real carriers often hop as small polarons."}}, "run_times": {"this_property": ["r²SCAN+U single point with band energies, 4 runs (10 atoms, 192 k-points, spin-polarised): from 23 s (bands at 40 k-points) to 62 s (bands at 320 k-points) on 16 vCPUs (Intel Xeon), summing to 2.7 min.", "r²SCAN+U single point with band energies (10 atoms, 192 k-points, bands at 1 k-point, spin-polarised): 23 s on 4 vCPUs (Intel Xeon).", "BoltzTraP2, band interpolation and Boltzmann transport (10 atoms, 3 bands, 101 irreducible k-points): 3 s on 4 vCPUs (AMD EPYC).", "Together these used 45 vCPU-minutes."]}}